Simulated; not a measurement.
{"formula": "BaIrAuBi2", "space_group": "P2_1/m", "property": "relaxed structure and formation energy", "method": {"name": "r²SCAN+rVV10", "program": "dft"}, "notes": ["The values with spin–orbit coupling rest on a further run, with no atom moved. All the others leave it out. In our tests on four compounds of Pb, formation energies lay 0.12 eV per atom below measured enthalpies on average without the coupling, and 0.03 below with it.", "The hull is built from a list of measured and predicted phases of these elements, in the same method. Most of those were relaxed by a learned potential and then loosely by DFT, which in a few left the potential's cell as it was.", "In our tests the cohesive energies of 22 transition metals missed by 0.4 eV per atom on average, and a compound carries its elements' errors in proportion.", "Without spin–orbit coupling, which lowers free atoms of Tl, Pb, Bi and Po, the cohesive energy is too high.", "The states at the Fermi level are averaged over about 0.1 eV.", "A label such as Bi1 counts that element's sites, in the structure's order.", "The formation energy is relative to bcc Ba, fcc Ir, fcc Au and rhombohedral Bi.", "Our list of phases has no other structure of this formula, so none was compared."], "values": {"formation_energy_eV_per_atom": -0.46, "energy_above_hull_meV_per_atom": 109, "cohesive_energy_eV_per_atom": 4.21, "band_gap_eV": 0.0, "states_at_fermi_level_per_eV_per_atom": 0.47, "unenhanced_sommerfeld_coefficient_mJ_per_K2_per_mol_of_atoms": 1.1, "density_g_per_cm3": 11.87, "volume_Å3_per_atom": 26.42, "magnetic_order": "none", "formation_energy_with_spin_orbit_eV_per_atom": -0.405, "band_gap_with_spin_orbit_eV": 0.0, "states_at_fermi_level_with_spin_orbit_per_eV_per_atom": 0.48, "dimensions_of_bonding": 3, "is_polar": false, "nearest_neighbours_Å": {"Ir–Bi": 2.68, "Au–Bi": 2.92, "Ba–Au": 3.42}, "neighbours": {"Ba": "4 Au (1 at 3.42, 2 at 3.63 and 1 at 3.89 Å), 8 Bi at 3.60 to 3.73 Å and 4 Ir at 3.82 Å [1 more Bi at 4.23 Å]", "Ir": "5 Bi (1 at 2.68, 2 at 2.74 and 2 at 2.75 Å) and 4 Ba at 3.82 Å", "Au": "4 Bi (2 at 2.92 and 2 at 2.94 Å), 2 Au at 3.19 Å and 4 Ba (1 at 3.42, 2 at 3.63 and 1 at 3.89 Å) [2 more Au at 3.82 Å]", "Bi1": "1 Ir at 2.68 Å, 4 Au (2 at 2.92 and 2 at 2.94 Å) and 4 Ba (2 at 3.60 and 2 at 3.73 Å) [1 more Ba at 4.23 Å]", "Bi2": "4 Ir (2 at 2.74 and 2 at 2.75 Å), 4 Bi at 3.49 Å and 4 Ba (2 at 3.68 and 2 at 3.71 Å)"}, "lowest_mixture_of_other_formulas": [{"formula": "BaAuBi", "space_group": "P6_3/mmc", "share_of_atoms": 0.6, "formation_energy_eV_per_atom": -0.918}, {"formula": "IrBi2", "space_group": "P2_1/c", "share_of_atoms": 0.3, "formation_energy_eV_per_atom": -0.06, "structure_is_from": "the Materials Project"}, {"formula": "Ir", "share_of_atoms": 0.1}], "energy_above_that_mixture_meV_per_atom": 109}, "structure": {"cell": {"a": 4.957, "b": 4.916, "c": 10.847, "beta": 91.35}, "sites": [["Ba", "2e", 0.2374, 0.25, 0.2462], ["Ir", "2e", 0.2551, 0.25, 0.6112], ["Au", "2e", 0.7947, 0.25, 0.9997], ["Bi", "2e", 0.2872, 0.25, 0.8578], ["Bi", "2e", 0.7495, 0.25, 0.5008]], "relaxed_in": "r²SCAN+rVV10", "before_relaxation": {"source": "a calculated one from the Open Quantum Materials Database", "space_group": "P2_1/m", "cell": {"a": 5.024, "b": 4.951, "c": 11.106, "beta": 91.85}, "sites": [["Ba", "2e", 0.2294, 0.25, 0.2478], ["Ir", "2e", 0.2572, 0.25, 0.614], ["Au", "2e", 0.8083, 0.25, 0.9993], ["Bi", "2e", 0.2999, 0.25, 0.8582], ["Bi", "2e", 0.7488, 0.25, 0.5013]]}}, "notes_on_the_results": {"notes": ["DFT reaches this structure both by itself and after a learned potential has taken the relaxation's first steps. No distortion of lower symmetry was looked for, except any that an order of spins or orbitals brings, so the crystal may be unstable against one.", "No lower state came from starting with parallel or opposed spins."], "on_the_method": {"known_error": "On compounds with a large volume per atom in our tests, it missed measured formation enthalpies by 0.06 eV per atom and volumes by 1.7% on average. Its competing phases and elements may have used any of our builds. Put on one zero, their energies agreed within 0.13 meV per atom in nine of ten, but about one magnetic run in fifty ended in another state."}}, "run_times": {"relaxation_and_ground_state": ["The learned potential PET-MAD, first guess at the structure, which DFT may not use (10 atoms): 14 s on 4 vCPUs (AMD EPYC).", "r²SCAN+rVV10 single point, 6 runs (10 atoms): from 18 s (140 k-points, light settings) to 31 s (120 k-points, light settings) on 4 vCPUs (Intel Xeon), summing to 2.2 min.", "r²SCAN+rVV10 single point, 9 runs: from 5 s (10 atoms, 120 k-points, spin-polarised, light settings) to 35 s (20 atoms, 70 k-points, spin-polarised, light settings) on 16 vCPUs, summing to 2.9 min.", "r²SCAN+rVV10 relaxation, 3 runs (10 atoms): from 6 s (60 k-points, 4 steps) to 26 s (144 k-points, 5 steps) on 16 vCPUs, summing to 54 s.", "r²SCAN+rVV10 single point with band energies (10 atoms, 160 k-points, bands at 244 k-points): 21 s on 16 vCPUs (Intel Xeon).", "r²SCAN+rVV10 single point with density of states (10 atoms, 72 k-points, 576-point k-mesh for the density of states): 29 s on 16 vCPUs (Intel Xeon).", "r²SCAN+rVV10+SOC single point with density of states (10 atoms, 72 k-points, 576-point k-mesh for the density of states): 36 s on 16 vCPUs (AMD EPYC).", "Together these used 94 vCPU-minutes."]}}